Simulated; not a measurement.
{"material": "amorphous Ga₂₈Sb₁₂Se₆₀", "nominal_atomic_percent": {"Ga": 28.0, "Sb": 12.0, "Se": 60.0}, "how_its_cells_were_made": "A learned potential (a NEP) cooled 6 melts of about 100 atoms (starting temperature 1200 K) at 0.7 K/ps, under 0.3 GPa, and another, PET-MAD, annealed them. VASP, in r²SCAN+rVV10 without spin, then relaxed each glass's atoms and volume at 0 K. The melts were cooled under a load, which was chosen to bring six trial glasses near their measured densities. So fast a quench leaves more disorder than a real glass has, and the composition may really crystallise or unmix.", "cell": "Number 2 of 6. One cell's values scatter about the glass's.", "atoms_in_the_cell": {"Ga": 28, "Sb": 12, "Se": 60}, "structure": {"method": "A learned potential's quench, last relaxed in r²SCAN+rVV10 by our DFT code.", "cubic_cell_side_angstrom": 14.064, "positions_angstrom": {"Ga": [[0.81, 4.33, 2.58], [0.09, 3.56, 6.44], [6.72, 4.33, 11.05], [14.04, 11.9, 13.81], [2.41, 2.22, 9.21], [9.05, 1.58, 12.79], [3.17, 8.68, 5.59], [1.4, 1.36, 12.1], [12.18, 7.03, 9.0], [13.38, 3.37, 9.39], [10.64, 11.71, 1.17], [1.44, 11.41, 5.28], [1.08, 8.88, 13.4], [10.64, 4.55, 11.67], [12.23, 11.92, 7.71], [4.46, 7.18, 11.86], [4.26, 10.43, 11.66], [7.3, 4.26, 4.22], [7.84, 0.75, 6.3], [6.78, 8.1, 4.68], [11.86, 10.11, 11.55], [0.45, 0.8, 3.75], [4.18, 5.36, 3.26], [13.92, 9.37, 7.13], [5.94, 2.71, 7.96], [12.54, 8.47, 0.93], [11.0, 13.52, 4.39], [4.09, 13.02, 0.19]], "Sb": [[4.98, 13.13, 3.49], [6.58, 10.35, 0.64], [4.69, 10.08, 8.34], [9.48, 4.72, 6.94], [11.99, 1.86, 0.84], [11.84, 5.64, 3.91], [8.55, 11.23, 7.01], [3.4, 1.92, 5.12], [9.5, 13.38, 9.96], [3.04, 4.18, 13.22], [8.7, 7.29, 12.06], [7.69, 11.95, 3.89]], "Se": [[8.19, 11.18, 9.58], [0.89, 1.32, 6.08], [10.71, 9.73, 13.78], [5.77, 8.78, 10.58], [2.9, 11.22, 9.93], [8.83, 5.4, 10.2], [6.14, 4.53, 2.22], [12.72, 5.28, 10.67], [8.2, 1.92, 8.34], [11.03, 6.82, 6.82], [12.0, 3.06, 7.41], [11.06, 13.77, 6.77], [3.81, 11.04, 5.71], [7.17, 5.98, 5.87], [8.74, 0.39, 4.07], [4.3, 11.13, 1.88], [0.33, 5.33, 4.82], [5.3, 4.63, 9.14], [9.6, 3.59, 4.51], [12.01, 13.18, 13.88], [1.87, 2.23, 2.47], [0.32, 7.84, 8.82], [6.21, 2.42, 5.48], [4.52, 7.8, 3.77], [0.25, 1.11, 9.92], [1.33, 12.72, 3.32], [6.53, 12.87, 6.73], [13.69, 7.04, 13.52], [11.62, 9.89, 6.68], [7.18, 9.06, 6.9], [3.64, 7.81, 7.73], [2.52, 5.92, 11.4], [6.93, 2.15, 11.91], [5.59, 12.19, 12.6], [11.29, 11.38, 3.43], [12.66, 4.6, 1.62], [8.17, 12.38, 1.27], [1.71, 13.63, 13.83], [1.42, 4.29, 8.39], [0.85, 9.02, 4.9], [5.17, 0.67, 1.43], [7.9, 9.15, 2.86], [3.57, 2.0, 11.31], [6.19, 5.87, 12.9], [2.42, 5.83, 1.62], [0.19, 10.52, 11.77], [4.0, 1.14, 7.76], [11.1, 2.23, 11.72], [0.57, 3.34, 13.14], [11.6, 8.06, 3.09], [12.22, 1.41, 3.53], [9.46, 1.97, 1.07], [10.66, 8.46, 10.29], [0.35, 10.13, 1.35], [3.51, 8.9, 13.46], [10.05, 5.78, 13.63], [8.88, 13.25, 12.39], [11.91, 12.24, 10.18], [3.45, 4.5, 5.43], [0.6, 11.78, 7.54]]}}, "density": {"method": "The volume that VASP's r²SCAN+rVV10 gave after the learned potential's quench.", "known_error": "It was about 4% under the measured density in 32 chalcogenide glasses and films.", "g_per_cm3": 4.87}, "thermal_conductivity": {"method": "Calculated by the harmonic theory of Allen and Feldman, in r²SCAN+rVV10 without spin, by our plane-wave PAW DFT code. That relaxed the cell's atoms again at its volume, to 0.003 eV/Å, and found its force constants by perturbation theory, at 420 eV and Γ. They were interpolated to 4×4×4 wavevectors. The long-ranged forces of the Born charges are left out in this cell, where the filled and empty levels at that k-point, which may be a defect's, lie within 0.5 eV, and the levels there are smeared by 0.05 eV. A mode's diffusivity sums its couplings to the others by the heat flux, and we gave that sum's delta function a Gaussian's standard deviation of 0.42 meV, which is four spacings of the lower half of the modes. The modes have Bose–Einstein statistics, and the structure is frozen at every temperature. Anharmonicity, the long free paths of sound waves, any electrons' heat and a film's interfaces are left out.", "known_error": "It usually reads low, and it failed its check on changes. For about 35 chalcogenide glasses and films at room temperature, it gave a median of about 0.75 of the measured value, and 0.6 to 1.15 for eight in ten. Most bulk selenides read about 0.7, as did Ge₂Sb₂Te₅, the best-measured film, while one laboratory's films and two Te-rich glasses mostly read high. It followed the changes among bulk Ge–Ga–Se glasses, but among like tellurides it did worse than assuming none. Other temperatures are unchecked, and many such glasses soften or crystallise below 600 K.", "at_300_k_w_per_m_k": 0.192, "along_x_y_and_z_at_300_k_w_per_m_k": [0.203, 0.178, 0.194], "by_temperature_w_per_m_k": {"100 K": 0.169, "150 K": 0.182, "200 K": 0.187, "250 K": 0.19, "300 K": 0.192, "400 K": 0.193, "500 K": 0.194, "600 K": 0.194}}, "run_times": ["r²SCAN+rVV10 relaxation, perturbation theory and Allen–Feldman sums in our DFT code (100 atoms): 3,732 s on 16 vCPUs (AMD EPYC)."]}